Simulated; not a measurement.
{"formula": "FeTiO3", "space_group": "R-3", "property": "relaxed structure and ground state", "method": {"name": "BEEF-vdW", "program": "VASP 6.6.1", "in_general": "The crystal is relaxed with density functional theory in VASP, a plane-wave PAW code, using BEEF-vdW, a nonlocal van der Waals functional that was trained on molecules, solids and surfaces, with spin. DFT starts from a learned potential's guess (PET-MAD or PET-OMat) where that lies near the starting structure, and from the starting structure too where the guess goes far. A few collinear magnetic orders are tried wherever a moment survives, and the relaxation keeps the starting symmetry unless such an order lowers it. All this is at 0 K, for perfectly ordered crystals, without zero-point energy, spin–orbit coupling or a Hubbard U. VASP gives the energies, forces and stresses, and our own optimiser moves the atoms and the cell, with the stress corrected for the finite cutoff.", "caveats": ["The ground state's runs didn't search the filling of the open d or f shell, so a state of lower energy, perhaps with a gap, may have been missed."]}, "structure": {"cell": {"a": 5.101, "c": 14.274}, "sites": [["Fe", "6c", 0, 0, 0.1485], ["Ti", "6c", 0, 0, 0.3539], ["O", "18f", 0.0145, 0.3662, 0.9212]], "relaxed_in": "BEEF-vdW", "starting_structure": "a measured one from the Crystallography Open Database", "before_relaxation": {"space_group": "R-3", "cell": {"a": 5.088, "c": 14.091}, "sites": [["Fe", "6c", 0, 0, 0.1446], ["Ti", "6c", 0, 0, 0.3536], ["O", "18f", 0.0162, 0.373, 0.9217]]}}, "values": {"volume_Å3_per_atom": 10.72, "density_g_per_cm3": 4.7, "formation_energy_eV_per_atom": -2.239, "band_gap_eV": 0.0, "magnetic_order": "ferromagnetic", "net_spin_moment_μB_per_formula_unit": 4.0, "largest_atomic_spin_moment_μB": 3.37}, "measured": ["Measured at an unlisted temperature: a = 5.088 Å and c = 14.091 Å (Yamanaka et al., Physics and Chemistry of Minerals, 2007; COD 9010912). The relaxed volume is 1.8% larger. In the measured cell, the relaxed fractional coordinates put every atom within 0.06 Å of its measured place."], "notes_on_the_results": {"notes": ["Relaxed FeTiO₃: space group R-3, 10 atoms in the primitive cell, 10.72 Å³ per atom, 4.70 g/cm³", "Neighbours: Fe has 6 O (3 at 2.09 and 3 at 2.19 Å) [FeO₆ octahedron, angles 77 to 99°]. Ti has 6 O (3 at 1.89 and 3 at 2.12 Å) [TiO₆ octahedron, uneven bonds, angles 80 to 102°]. O has 2 Ti at 1.89 and 2.12 Å and 2 Fe at 2.09 and 2.19 Å. The shortest Fe–Ti distance is 2.93 Å, Fe–Fe 2.99 Å and Ti–Ti 3.00 Å.", "Formation energy: −2.239 eV per atom, from ferromagnetic bcc Fe (space group Im-3m), hcp Ti (space group P6_3/mmc) and O₂ molecules.", "Magnetism: ferromagnetic, with a net moment of 4.00 μB per formula unit (μ₀M = 0.870 T). The moments within atomic spheres, whose radii are about 0.4 of each atom's shortest bond and so grow with it, are Fe 3.37, Ti 0.03, O 0.09 μB.", "This is the lowest state found from 14 collinear starts. On the structure to which parallel spins first relaxed, rougher runs with fewer k-points give the states these energies in meV per Fe, by the share of Fe–Fe pairs that are opposed: parallel, 0; none at 2.99 Å and half at 4.19 Å, +16.3; none at 2.99 Å and all at 4.19 Å, +29; 1/3 at 2.99 Å and none at 4.19 Å, +37; all at 2.99 Å and all at 4.19 Å, +169. With each relaxed and with the full k-points, the best other state (1/3 at 2.99 Å and all at 4.19 Å) lies 9.3 meV per Fe higher. The list leaves out further states, from +38 up.", "Parallel spins gain 14.6 meV per Fe on leaving the crystal's symmetry, under which the electrons share a degenerate level's orbitals equally. That comes from filling some of those orbitals rather than others, together with the distortion, and mostly from the filling if the atoms hardly move.", "That distortion strains the crystal by up to 1.6% and shifts atoms by up to 0.07 Å, which is averaged out in the structure above. Before that averaging, Fe has 6 O at 2.04 to 2.24 Å.", "Band gap (BEEF-vdW): none, as the valence and conduction bands overlap, by at least 0.13 eV. The density of states at the Fermi level, averaged over about 0.1 eV, is 0.18 per eV per atom. Its spin polarisation is 100%, in favour of the minority spin. It is a half-metal: the majority spin has a gap of 1.98 eV, with the Fermi level 1.21 eV above the gap's lower edge."]}, "run_times": {"this_calculation": ["VASP, BEEF-vdW single point, 13 runs (10 atoms): from 42 s (50 k-points, spin-polarised, light settings) to 40 min (98 k-points, spin-polarised, light settings) on 16 vCPUs, summing to 84 min.", "VASP, BEEF-vdW single point, 12 runs (spin-polarised): from 2.2 min to 17 min (both of those: 20 atoms, 64 k-points, light settings) on 32 vCPUs, summing to 96 min.", "The learned potential PET-OMat, finite-difference Hessian to precondition DFT's relaxation, 3 runs: from 7 s to 11 s (both of those: 20 atoms) on 4 vCPUs (AMD EPYC), summing to 28 s.", "VASP, BEEF-vdW relaxation (10 atoms, 6×6×6 k-mesh, spin-polarised, 5 steps): 15 min on 16 vCPUs (AMD EPYC).", "VASP, BEEF-vdW relaxation, 2 runs (20 atoms, 96 k-points, spin-polarised): 22 min (5 steps) and 43 min (6 steps) on 32 vCPUs.", "VASP, BEEF-vdW single point with band energies (10 atoms, 448 k-points, bands at 822 k-points, spin-polarised): 23 min on 16 vCPUs (Intel Xeon).", "Together these used 118 vCPU-hours."]}}